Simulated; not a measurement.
{"formula": "Ag6BiCl12", "space_group": "R-3", "property": "relaxed structure and formation energy", "method": {"name": "r²SCAN+rVV10", "program": "dft", "known_error": "On compounds with a large volume per atom in our tests, it missed measured formation enthalpies by 0.06 eV per atom and volumes by 1.7% on average. Its competing phases and elements may have used any of our builds. Put on one zero, their energies agreed within 0.13 meV per atom in nine of ten, but about one magnetic run in fifty ended in another state."}, "notes": ["The values with spin–orbit coupling rest on a further run, with no atom moved and the spins started along c. All the others leave it out. In our tests on four compounds of Pb, formation energies lay 0.12 eV per atom below measured enthalpies on average without the coupling, and 0.03 below with it.", "The hull is built from a list of measured and predicted phases of these elements, in the same method. Most of those were relaxed by a learned potential and then loosely by DFT, which in a few left the potential's cell as it was.", "In our tests the cohesive energies of 22 transition metals missed by 0.4 eV per atom on average, and a compound carries its elements' errors in proportion.", "Without spin–orbit coupling, which lowers free atoms of Tl, Pb, Bi and Po, the cohesive energy is too high.", "The states at the Fermi level are averaged over about 0.1 eV.", "A label such as Cl1 counts that element's sites, in the structure's order.", "The formation energy is relative to fcc Ag, rhombohedral Bi and Cl₂ molecules.", "Our list of phases has no other structure of this formula, so none was compared.", "Without a U, r²SCAN+rVV10 can turn an insulating oxide or halide with moments into a metal.", "r²SCAN+rVV10 can give a metal moments that are too large, or that the real one lacks, and can choose the wrong order."], "caution": "Some of these results are doubtful; see the notes after them.", "values": {"formation_energy_eV_per_atom": -0.7, "energy_above_hull_meV_per_atom": 64, "cohesive_energy_eV_per_atom": 2.66, "band_gap_eV": 0.0, "states_at_fermi_level_per_eV_per_atom": 0.6, "unenhanced_sommerfeld_coefficient_mJ_per_K2_per_mol_of_atoms": 1.42, "density_g_per_cm3": 4.18, "volume_Å3_per_atom": 26.82, "magnetic_order": "ferromagnetic", "kind_of_order_is_decided_in_this_method": false, "net_moment_μB_per_formula_unit": 0.78, "formation_energy_with_spin_orbit_eV_per_atom": -0.678, "band_gap_with_spin_orbit_eV": 0.0, "states_at_fermi_level_with_spin_orbit_per_eV_per_atom": 0.61, "dimensions_of_bonding": 3, "is_polar": false, "nearest_neighbours_Å": {"Ag–Cl": 2.53, "Bi–Cl": 2.68}, "neighbours": {"Ag": "6 Cl at 2.53 to 2.85 Å [AgCl₆ octahedron, uneven bonds, angles 79 to 112°]", "Bi": "6 Cl at 2.68 Å [BiCl₆ octahedron]", "Cl1": "3 Ag (1 at 2.53, 1 at 2.57 and 1 at 2.58 Å)", "Cl2": "1 Bi at 2.68 Å and 3 Ag (1 at 2.70, 1 at 2.77 and 1 at 2.85 Å)"}, "shortest_distances_of_other_pairs_Å": {"Ag–Ag": 3.85, "Ag–Bi": 3.97}, "lowest_mixture_of_other_formulas": [{"formula": "Ag3Cl5", "space_group": "C2/m", "share_of_atoms": 0.421, "formation_energy_eV_per_atom": -0.621, "structure_is_by_analogy": true}, {"formula": "Ag3Cl4", "space_group": "P-1", "share_of_atoms": 0.368, "formation_energy_eV_per_atom": -0.66, "structure_is_by_analogy": true}, {"formula": "BiCl3", "space_group": "Cmc2_1", "share_of_atoms": 0.21, "formation_energy_eV_per_atom": -1.23, "structure_is_from": "our own calculations"}], "energy_above_that_mixture_meV_per_atom": 64}, "structure": {"cell": {"a": 13.377, "c": 9.864}, "sites": [["Ag", "18f", -0.0035, 0.4181, 0.3153], ["Bi", "3a", 0, 0, 0], ["Cl", "18f", 0.0593, 0.7644, 0.5423], ["Cl", "18f", 0.0672, 0.1873, 0.845]], "relaxed_in": "r²SCAN+rVV10", "before_relaxation": {"source": "a calculated one from the Alexandria database", "space_group": "R-3", "cell": {"a": 13.478, "c": 10.305}, "sites": [["Ag", "18f", 0.01, 0.4309, 0.3131], ["Bi", "3a", 0, 0, 0], ["Cl", "18f", 0.0419, 0.7562, 0.5585], ["Cl", "18f", 0.0668, 0.1888, 0.8536]]}}, "notes_on_the_results": {"notes": ["DFT reaches this structure both by itself and after a learned potential has taken the relaxation's first steps. No distortion of lower symmetry was looked for, except any that an order of spins or orbitals brings, so the crystal may be unstable against one.", "Through its 6 Cl, Ag shares edges with 5 Ag and 1 Bi, and corners with 2 Ag (Ag–Cl–Ag 157°) and 1 Bi. Through its 6 Cl, Bi shares edges with 6 Ag, and corners with 6 Ag.", "The magnetic order is undecided, since the lowest states are too close to rank with confidence."]}, "run_times": {"relaxation_and_ground_state": ["The learned potential PET-MAD, first guess at the structure, which DFT may not use (19 atoms): 14 s on 4 vCPUs (Intel Xeon).", "r²SCAN+rVV10 single point, 11 runs: from 5 s (19 atoms, 4×4×4 k-mesh, light settings) to 2.1 min (19 atoms, 4×4×4 k-mesh, spin-polarised, light settings) on 16 vCPUs, summing to 5.1 min.", "r²SCAN+rVV10 relaxation, 3 runs (19 atoms, spin-polarised): from 22 s (28 k-points, 5 steps) to 2.0 min (100 k-points, 10 steps) on 16 vCPUs (Intel Xeon), summing to 2.9 min.", "r²SCAN+rVV10 single point with band energies, 3 runs (19 atoms, 6×6×6 k-mesh, spin-polarised): from 21 s (bands at 7 k-points) to 1.9 min (bands at 67 k-points) on 16 vCPUs, summing to 3.7 min.", "r²SCAN+rVV10 single point with density of states (19 atoms, 54 k-points, 432-point k-mesh for the density of states, spin-polarised): 47 s on 16 vCPUs (Intel Xeon).", "r²SCAN+rVV10+SOC single point with density of states (19 atoms, 54 k-points, 432-point k-mesh for the density of states): 56 s on 16 vCPUs (AMD EPYC).", "Together these used 3.6 vCPU-hours."]}}